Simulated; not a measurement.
{"material": "amorphous Hf₀.₉Si₀.₁O₂ on Ge", "family": "amorphous oxides melted in DFT on cubic channels", "design": {"channel": "Ge", "host": "Hf", "guest": "Si", "share": 0.1, "nitrogen": 0}, "what": "one periodic stack of amorphous Hf₀.₉Si₀.₁O₂ and Ge(001), with two interfaces", "formula": "Hf37Ge88O98Si4", "method": "A stack is periodic, with two abrupt interfaces on Ge(001), and has no native oxide, interlayer, hydrogen or fixed charge. The insulator has just enough extra anions to take the electrons of the faces' cut bonds. The insulator was first melted and quenched between the faces by the learned potential PET-MAD. It was melted again by Langevin dynamics in r²SCAN (420 eV, Γ point, steps of 3 fs, every mass set to 25 u), for 3.6 ps at 4500 K, and cooled over 8.1 ps. The channel was held as the potential had left it, and its outer three planes were freed below 1100 K. Then r²SCAN relaxed it for up to about eight steps at one k-point, with the channel's inner planes held, and lined up the two sides by the potentials at their atoms. The insulator's edges are medians over 6 cells of the glass alone, which PET-MAD quenched and r²SCAN relaxed. They are from PBE0 with 1/ε∞ of exact exchange, in one snapshot of PET-MAD's zero-point and 300 K vibrations. The channel's edges are HSE06's at r²SCAN's lattice, with the valence edge raised as spin–orbit coupling raises r²SCAN's. The code is our DFT code, but for the channel's lattice and spin–orbit shift and the glass's ε∞, which are VASP's.", "check_against_measurements": {"summary": "This method failed its check, on eight pairs whose measured values were already known, all by internal photoemission in one group. The insulator's conduction edge over the channel's valence edge was 0.46 eV off about its mean miss (root mean square), where 0.35 was asked. The same stacks gave about 0.6 without the DFT melt, and one value for every pair would give 0.22. The edge lay 0.4 eV too low on silicon, on average, with ZrO₂'s 0.9 eV too low, and 0.4 eV too high on Ge and GaAs. Barriers for holes weren't scored. The channel's gap, which the barrier for electrons subtracts, is unchecked, as are the density, the permittivity and the bonds.", "properties": {}}, "caveats": ["The channel's faces keep much of the shape that the potential gave them. In trials, about three quarters of silicon's bonds to the insulator outlasted the DFT melt, and a third of Ge's and GaAs's. A silica-rich glass may melt only in part, as half or more of a silica layer's bonds outlasted it too.", "A stack has a gap if r²SCAN gives it over 0.3 eV at its one k-point. The others are averaged in, and the mean is unsound if they are the majority.", "By our own rule, a cell is partly crystallised if its cations' strongest Bragg peak is over half a perfect crystal's. Glassy ones have 0.15 to 0.4 of it, and some lie between.", "The hybrid's gaps of these glasses can miss those of real films by about 2 eV either way. Silica's is 9.9 eV against a measured 8.9 (Afanas'ev and Stesmans, 2000)."], "against_photoemission": "This very pair wasn't compared. In the check's HfO₂ on Ge, the insulator's conduction edge over the channel's valence edge is 0.55 eV above one group's measured value, and the barrier for holes is within 0.1 eV of what follows from that group's gap of the insulator. This design may miss by another amount.", "this_stack": {"electron_barrier_ev": 3.087, "hole_barrier_ev": 2.775, "r2scan_gap_at_one_k_point_ev": 0.247}, "mean_of_all_stacks": {"electron_barrier_ev": 2.87, "hole_barrier_ev": 2.992, "percent_with_a_gap": 75.0}, "partly_crystallised": false, "strongest_bragg_peak_of_the_cations": 0.261, "mean_atom_of_the_channel_faces": {"bonds_to_insulator_anions": 1.938, "bonds_to_insulator_cations": 0.062, "bonds_along_the_face": 0.0, "share_with_under_four_bonds": 0.125}, "largest_force_left_ev_angstrom": 0.199, "without_the_dft_melt": {"electron_barrier_ev": 3.106, "hole_barrier_ev": 2.756}, "share_of_face_bonds_that_outlasted_the_dft_melt": 0.29, "share_of_insulator_bonds_that_outlasted_it": 0.19, "oxygen_oxygen_bonds": 0, "structure_from_learned_potential": {"lattice_angstrom": [[11.361, 0.0, 0.0], [0.0, 11.361, 0.0], [0.0, 0.0, 34.283]], "sites_fractional": [["Ge", 0.9536, 0.9476, 0.4217], ["Ge", 0.278, 0.2388, 0.4198], ["Ge", 0.0198, 0.5155, 0.4249], ["Ge", 0.2217, 0.7364, 0.4111], ["Ge", 0.5195, 0.007, 0.4152], ["Ge", 0.7093, 0.2445, 0.4204], ["Ge", 0.5415, 0.5447, 0.4164], ["Ge", 0.7548, 0.7415, 0.4037], ["Ge", 0.1368, 0.3739, 0.3809], ["Ge", 0.3832, 0.1202, 0.3721], ["Ge", 0.1063, 0.8731, 0.3715], ["Ge", 0.3796, 0.6299, 0.3754], ["Ge", 0.6226, 0.3849, 0.3727], ["Ge", 0.8729, 0.1273, 0.3829], ["Ge", 0.624, 0.874, 0.3701], ["Ge", 0.8907, 0.61, 0.3714], ["Ge", 0.0053, 0.2492, 0.3375], ["Ge", 0.2467, 0.9985, 0.3331], ["Ge", 0.9959, 0.7462, 0.3293], ["Ge", 0.2539, 0.498, 0.3347], ["Ge", 0.5014, 0.2522, 0.3315], ["Ge", 0.7536, 0.0072, 0.3337], ["Ge", 0.4968, 0.7509, 0.3311], ["Ge", 0.7534, 0.4986, 0.3312], ["Ge", 0.125, 0.125, 0.29], ["Ge", 0.375, 0.375, 0.29], ["Ge", 0.125, 0.625, 0.29], ["Ge", 0.375, 0.875, 0.29], ["Ge", 0.625, 0.125, 0.29], ["Ge", 0.875, 0.375, 0.29], ["Ge", 0.625, 0.625, 0.29], ["Ge", 0.875, 0.875, 0.29], ["Ge", 0.0, 0.0, 0.2485], ["Ge", 0.25, 0.25, 0.2485], ["Ge", 0.0, 0.5, 0.2485], ["Ge", 0.25, 0.75, 0.2485], ["Ge", 0.5, 0.0, 0.2485], ["Ge", 0.75, 0.25, 0.2485], ["Ge", 0.5, 0.5, 0.2485], ["Ge", 0.75, 0.75, 0.2485], ["Ge", 0.125, 0.375, 0.2071], ["Ge", 0.375, 0.125, 0.2071], ["Ge", 0.125, 0.875, 0.2071], ["Ge", 0.375, 0.625, 0.2071], ["Ge", 0.625, 0.375, 0.2071], ["Ge", 0.875, 0.125, 0.2071], ["Ge", 0.625, 0.875, 0.2071], ["Ge", 0.875, 0.625, 0.2071], ["Ge", 0.0, 0.25, 0.1657], ["Ge", 0.25, 0.0, 0.1657], ["Ge", 0.0, 0.75, 0.1657], ["Ge", 0.25, 0.5, 0.1657], ["Ge", 0.5, 0.25, 0.1657], ["Ge", 0.75, 0.0, 0.1657], ["Ge", 0.5, 0.75, 0.1657], ["Ge", 0.75, 0.5, 0.1657], ["Ge", 0.125, 0.125, 0.1243], ["Ge", 0.375, 0.375, 0.1243], ["Ge", 0.125, 0.625, 0.1243], ["Ge", 0.375, 0.875, 0.1243], ["Ge", 0.625, 0.125, 0.1243], ["Ge", 0.875, 0.375, 0.1243], ["Ge", 0.625, 0.625, 0.1243], ["Ge", 0.875, 0.875, 0.1243], ["Ge", 0.999, 0.0022, 0.0791], ["Ge", 0.2537, 0.2458, 0.0832], ["Ge", 0.9926, 0.5057, 0.0842], ["Ge", 0.2531, 0.7522, 0.0823], ["Ge", 0.5057, 0.9982, 0.0825], ["Ge", 0.7489, 0.2543, 0.0802], ["Ge", 0.5042, 0.4978, 0.0821], ["Ge", 0.753, 0.7519, 0.0823], ["Ge", 0.1252, 0.3822, 0.0485], ["Ge", 0.3858, 0.1282, 0.0414], ["Ge", 0.1288, 0.8702, 0.0382], ["Ge", 0.3857, 0.6319, 0.0418], ["Ge", 0.6236, 0.379, 0.0364], ["Ge", 0.8837, 0.144, 0.0369], ["Ge", 0.6506, 0.8976, 0.0408], ["Ge", 0.8819, 0.6317, 0.0389], ["Ge", 0.0033, 0.302, 0.9962], ["Ge", 0.242, 0.0178, 0.9969], ["Ge", 0.0626, 0.6964, 0.0004], ["Ge", 0.2423, 0.5074, 0.0073], ["Ge", 0.4537, 0.2973, 0.9907], ["Ge", 0.7632, 0.0594, 0.984], ["Ge", 0.5265, 0.7573, 0.0047], ["Ge", 0.7362, 0.5306, 0.9958], ["O", 0.5418, 0.5974, 0.9184], ["O", 0.3015, 0.345, 0.9], ["Hf", 0.9982, 0.2222, 0.8653], ["Hf", 0.8185, 0.6097, 0.8209], ["O", 0.7411, 0.3039, 0.6876], ["Hf", 0.2401, 0.989, 0.8783], ["Hf", 0.046, 0.8935, 0.7874], ["O", 0.4124, 0.7244, 0.8505], ["O", 0.0769, 0.3196, 0.9488], ["Si", 0.5722, 0.8329, 0.5966], ["Hf", 0.7799, 0.8882, 0.661], ["Hf", 0.4912, 0.9878, 0.68], ["O", 0.1357, 0.8986, 0.8434], ["Hf", 0.4608, 0.0154, 0.519], ["O", 0.6041, 0.3768, 0.6154], ["Si", 0.8667, 0.3633, 0.704], ["Hf", 0.5668, 0.8178, 0.8416], ["O", 0.7528, 0.0674, 0.7667], ["O", 0.9146, 0.4244, 0.9817], ["O", 0.8726, 0.3225, 0.8969], ["O", 0.5309, 0.3812, 0.9562], ["O", 0.8943, 0.2537, 0.734], ["O", 0.502, 0.0897, 0.7886], ["O", 0.3797, 0.2639, 0.7622], ["O", 0.6534, 0.65, 0.4302], ["O", 0.8441, 0.839, 0.433], ["Hf", 0.4791, 0.0135, 0.9395], ["O", 0.4921, 0.8835, 0.6334], ["O", 0.6138, 0.293, 0.7663], ["O", 0.8693, 0.0288, 0.6901], ["Hf", 0.5065, 0.1023, 0.8468], ["Hf", 0.7971, 0.056, 0.8217], ["O", 0.1403, 0.6343, 0.8454], ["O", 0.2874, 0.0035, 0.5194], ["O", 0.6601, 0.0868, 0.6571], ["O", 0.8571, 0.1088, 0.8788], ["O", 0.6274, 0.6491, 0.9876], ["Hf", 0.2758, 0.7443, 0.7222], ["Hf", 0.1999, 0.4897, 0.8794], ["O", 0.082, 0.5813, 0.917], ["O", 0.0239, 0.9585, 0.4675], ["O", 0.2777, 0.3655, 0.6751], ["O", 0.5495, 0.5912, 0.7055], ["O", 0.3069, 0.6015, 0.7661], ["O", 0.883, 0.9776, 0.9625], ["O", 0.6163, 0.0059, 0.9757], ["Hf", 0.7273, 0.2184, 0.9011], ["O", 0.9839, 0.3982, 0.6808], ["O", 0.1323, 0.0801, 0.6623], ["O", 0.555, 0.4988, 0.779], ["O", 0.3197, 0.1113, 0.8434], ["O", 0.3729, 0.279, 0.4573], ["Hf", 0.0885, 0.746, 0.8899], ["O", 0.9647, 0.6551, 0.7923], ["O", 0.5084, 0.4382, 0.5365], ["O", 0.6386, 0.1054, 0.422], ["O", 0.7072, 0.8615, 0.6105], ["Hf", 0.4742, 0.4372, 0.9046], ["Hf", 0.399, 0.4948, 0.6728], ["O", 0.7537, 0.1914, 0.9578], ["O", 0.5036, 0.1781, 0.5215], ["O", 0.2408, 0.8096, 0.9064], ["O", 0.5793, 0.8054, 0.9009], ["O", 0.4077, 0.18, 0.9568], ["O", 0.9472, 0.856, 0.6511], ["O", 0.7729, 0.5314, 0.9447], ["Hf", 0.1974, 0.9768, 0.4719], ["O", 0.5299, 0.745, 0.7862], ["O", 0.4002, 0.5225, 0.618], ["O", 0.136, 0.2319, 0.8189], ["O", 0.7868, 0.7806, 0.9427], ["O", 0.517, 0.3699, 0.6931], ["Hf", 0.6316, 0.4478, 0.7301], ["Hf", 0.0416, 0.9491, 0.6872], ["O", 0.4263, 0.1605, 0.6489], ["O", 0.4947, 0.4872, 0.4592], ["O", 0.1286, 0.6291, 0.433], ["Hf", 0.2266, 0.2234, 0.9392], ["O", 0.8629, 0.5926, 0.8805], ["O", 0.4627, 0.2799, 0.8417], ["O", 0.4232, 0.9552, 0.8823], ["O", 0.4382, 0.8103, 0.7133], ["O", 0.1721, 0.7701, 0.7719], ["O", 0.6738, 0.198, 0.8396], ["Hf", 0.7497, 0.1257, 0.7148], ["O", 0.0575, 0.3915, 0.8735], ["O", 0.6933, 0.7014, 0.8488], ["O", 0.3442, 0.0404, 0.7076], ["O", 0.4775, 0.9727, 0.4629], ["O", 0.638, 0.3697, 0.8871], ["O", 0.8112, 0.4835, 0.7237], ["O", 0.7665, 0.7338, 0.6933], ["Hf", 0.5115, 0.3321, 0.4904], ["O", 0.1077, 0.417, 0.7666], ["O", 0.2011, 0.1154, 0.4388], ["Hf", 0.1358, 0.5885, 0.7864], ["O", 0.1507, 0.2511, 0.7212], ["O", 0.3306, 0.5693, 0.911], ["Hf", 0.6204, 0.3723, 0.8257], ["O", 0.6418, 0.9147, 0.7067], ["Hf", 0.6064, 0.7501, 0.7296], ["O", 0.177, 0.8412, 0.6914], ["O", 0.159, 0.1475, 0.9893], ["Hf", 0.264, 0.1698, 0.6819], ["O", 0.7481, 0.6782, 0.7667], ["Hf", 0.897, 0.6786, 0.7316], ["Hf", 0.937, 0.4666, 0.9215], ["O", 0.0704, 0.0434, 0.7582], ["Hf", 0.0456, 0.2166, 0.7675], ["O", 0.7743, 0.449, 0.8141], ["Hf", 0.7052, 0.6659, 0.9098], ["O", 0.3072, 0.3717, 0.9838], ["O", 0.5559, 0.146, 0.7158], ["O", 0.2624, 0.8329, 0.4489], ["O", 0.6388, 0.9726, 0.8378], ["O", 0.5721, 0.1162, 0.904], ["Hf", 0.3054, 0.2807, 0.815], ["O", 0.2796, 0.4596, 0.8253], ["O", 0.4445, 0.8246, 0.9639], ["O", 0.5678, 0.6893, 0.5887], ["O", 0.9641, 0.8386, 0.7358], ["O", 0.283, 0.0152, 0.9428], ["O", 0.9229, 0.1901, 0.8126], ["Si", 0.5071, 0.1949, 0.7578], ["Hf", 0.5392, 0.5138, 0.5855], ["Hf", 0.5781, 0.2464, 0.653], ["O", 0.1347, 0.1331, 0.8958], ["O", 0.8972, 0.9147, 0.815], ["O", 0.9564, 0.8615, 0.8956], ["Hf", 0.4331, 0.5982, 0.8063], ["O", 0.6713, 0.3021, 0.466], ["O", 0.2644, 0.5866, 0.6928], ["O", 0.059, 0.5966, 0.7264], ["O", 0.5334, 0.9071, 0.5576], ["Si", 0.9049, 0.8557, 0.9395], ["Hf", 0.4124, 0.7291, 0.9106], ["O", 0.0194, 0.776, 0.9562], ["O", 0.5083, 0.5012, 0.8487], ["Hf", 0.1365, 0.4356, 0.7075]]}, "structure_after_r2scan_melt": {"lattice_angstrom": [[11.361, 0.0, 0.0], [0.0, 11.361, 0.0], [0.0, 0.0, 34.283]], "sites_fractional": [["Ge", 0.9635, 0.92, 0.439], ["Ge", 0.2744, 0.2475, 0.4096], ["Ge", 0.028, 0.501, 0.4261], ["Ge", 0.2387, 0.738, 0.4209], ["Ge", 0.5145, 0.9991, 0.4216], ["Ge", 0.6923, 0.2392, 0.4287], ["Ge", 0.5294, 0.5438, 0.4095], ["Ge", 0.7483, 0.7345, 0.4067], ["Ge", 0.1413, 0.3854, 0.3754], ["Ge", 0.3912, 0.1119, 0.3727], ["Ge", 0.1123, 0.8724, 0.3785], ["Ge", 0.3713, 0.6372, 0.3727], ["Ge", 0.6218, 0.3733, 0.3749], ["Ge", 0.9214, 0.1151, 0.3961], ["Ge", 0.6194, 0.8689, 0.3744], ["Ge", 0.8876, 0.6101, 0.3748], ["Ge", 0.0051, 0.2514, 0.3383], ["Ge", 0.2442, 0.9965, 0.335], ["Ge", 0.0026, 0.7488, 0.333], ["Ge", 0.2567, 0.5043, 0.3306], ["Ge", 0.5037, 0.2495, 0.3311], ["Ge", 0.7352, 0.9963, 0.3325], ["Ge", 0.4959, 0.7551, 0.331], ["Ge", 0.7531, 0.4953, 0.3335], ["Ge", 0.125, 0.125, 0.29], ["Ge", 0.375, 0.375, 0.29], ["Ge", 0.125, 0.625, 0.29], ["Ge", 0.375, 0.875, 0.29], ["Ge", 0.625, 0.125, 0.29], ["Ge", 0.875, 0.375, 0.29], ["Ge", 0.625, 0.625, 0.29], ["Ge", 0.875, 0.875, 0.29], ["Ge", 0.0, 0.0, 0.2485], ["Ge", 0.25, 0.25, 0.2485], ["Ge", 0.0, 0.5, 0.2485], ["Ge", 0.25, 0.75, 0.2485], ["Ge", 0.5, 0.0, 0.2485], ["Ge", 0.75, 0.25, 0.2485], ["Ge", 0.5, 0.5, 0.2485], ["Ge", 0.75, 0.75, 0.2485], ["Ge", 0.125, 0.375, 0.2071], ["Ge", 0.375, 0.125, 0.2071], ["Ge", 0.125, 0.875, 0.2071], ["Ge", 0.375, 0.625, 0.2071], ["Ge", 0.625, 0.375, 0.2071], ["Ge", 0.875, 0.125, 0.2071], ["Ge", 0.625, 0.875, 0.2071], ["Ge", 0.875, 0.625, 0.2071], ["Ge", 0.0, 0.25, 0.1657], ["Ge", 0.25, 0.0, 0.1657], ["Ge", 0.0, 0.75, 0.1657], ["Ge", 0.25, 0.5, 0.1657], ["Ge", 0.5, 0.25, 0.1657], ["Ge", 0.75, 0.0, 0.1657], ["Ge", 0.5, 0.75, 0.1657], ["Ge", 0.75, 0.5, 0.1657], ["Ge", 0.125, 0.125, 0.1243], ["Ge", 0.375, 0.375, 0.1243], ["Ge", 0.125, 0.625, 0.1243], ["Ge", 0.375, 0.875, 0.1243], ["Ge", 0.625, 0.125, 0.1243], ["Ge", 0.875, 0.375, 0.1243], ["Ge", 0.625, 0.625, 0.1243], ["Ge", 0.875, 0.875, 0.1243], ["Ge", 0.9993, 0.9996, 0.0806], ["Ge", 0.2541, 0.2456, 0.0839], ["Ge", 0.9911, 0.5064, 0.0825], ["Ge", 0.2544, 0.7495, 0.0836], ["Ge", 0.5114, 0.9936, 0.0786], ["Ge", 0.7477, 0.2492, 0.0776], ["Ge", 0.5038, 0.4961, 0.081], ["Ge", 0.7491, 0.7566, 0.0781], ["Ge", 0.1296, 0.3813, 0.0491], ["Ge", 0.3768, 0.1219, 0.042], ["Ge", 0.1263, 0.8687, 0.0392], ["Ge", 0.3916, 0.6401, 0.0425], ["Ge", 0.6157, 0.3706, 0.0329], ["Ge", 0.8766, 0.123, 0.0347], ["Ge", 0.6476, 0.8865, 0.0299], ["Ge", 0.8802, 0.6302, 0.0354], ["Ge", 0.019, 0.268, 0.002], ["Ge", 0.2315, 0.0171, 0.0006], ["Ge", 0.0472, 0.713, 0.9938], ["Ge", 0.2522, 0.5094, 0.0108], ["Ge", 0.4267, 0.2798, 0.9923], ["Ge", 0.7385, 0.0566, 0.977], ["Ge", 0.5181, 0.7368, 0.991], ["Ge", 0.7738, 0.4767, 0.9957], ["O", 0.7251, 0.0923, 0.871], ["O", 0.2582, 0.2496, 0.8803], ["Hf", 0.0826, 0.2464, 0.8399], ["Hf", 0.0119, 0.5279, 0.8321], ["O", 0.6429, 0.3134, 0.4722], ["Hf", 0.925, 0.3966, 0.9231], ["Hf", 0.7784, 0.2839, 0.8523], ["O", 0.888, 0.6739, 0.8421], ["O", 0.3726, 0.208, 0.9504], ["Si", 0.3741, 0.9317, 0.5067], ["Hf", 0.933, 0.0757, 0.5919], ["Hf", 0.4811, 0.3633, 0.4842], ["O", 0.4061, 0.1138, 0.7772], ["Hf", 0.083, 0.3216, 0.5791], ["O", 0.9422, 0.6004, 0.7021], ["Si", 0.9007, 0.7369, 0.7127], ["Hf", 0.8676, 0.1189, 0.7804], ["O", 0.4466, 0.9475, 0.5471], ["O", 0.0474, 0.7601, 0.9452], ["O", 0.5072, 0.1543, 0.8597], ["O", 0.2353, 0.824, 0.7217], ["O", 0.8104, 0.0885, 0.6316], ["O", 0.9475, 0.7765, 0.7572], ["O", 0.6456, 0.2019, 0.6768], ["O", 0.6404, 0.6388, 0.429], ["O", 0.8334, 0.8262, 0.4384], ["Hf", 0.3528, 0.1396, 0.8301], ["O", 0.9172, 0.2229, 0.5532], ["O", 0.0894, 0.1705, 0.6087], ["O", 0.8971, 0.9317, 0.5655], ["Hf", 0.6942, 0.2631, 0.7328], ["Hf", 0.1921, 0.0443, 0.6391], ["O", 0.1156, 0.6885, 0.8483], ["O", 0.8845, 0.2314, 0.7281], ["O", 0.0456, 0.3831, 0.7077], ["O", 0.0132, 0.287, 0.7833], ["O", 0.5779, 0.6266, 0.9608], ["Hf", 0.0832, 0.9006, 0.7352], ["Hf", 0.9484, 0.8252, 0.8187], ["O", 0.3388, 0.4092, 0.9847], ["O", 0.0717, 0.7307, 0.5381], ["O", 0.4774, 0.4085, 0.537], ["O", 0.9165, 0.1526, 0.838], ["O", 0.8436, 0.2469, 0.9095], ["O", 0.9027, 0.3816, 0.9875], ["O", 0.588, 0.9623, 0.826], ["Hf", 0.7354, 0.6104, 0.8259], ["O", 0.9107, 0.6864, 0.6163], ["O", 0.1911, 0.584, 0.6794], ["O", 0.1556, 0.4183, 0.8383], ["O", 0.7633, 0.269, 0.7937], ["O", 0.7855, 0.1027, 0.3687], ["Hf", 0.1975, 0.1859, 0.9323], ["O", 0.8574, 0.4999, 0.7989], ["O", 0.9907, 0.8293, 0.69], ["O", 0.3127, 0.8041, 0.5066], ["O", 0.2755, 0.0371, 0.5086], ["Hf", 0.6151, 0.5372, 0.9076], ["Hf", 0.3733, 0.4695, 0.5789], ["O", 0.4791, 0.4518, 0.8898], ["O", 0.4601, 0.503, 0.4538], ["O", 0.252, 0.5264, 0.9017], ["O", 0.008, 0.5378, 0.8985], ["O", 0.848, 0.0034, 0.9451], ["O", 0.3499, 0.1111, 0.6209], ["O", 0.1479, 0.0763, 0.6936], ["Hf", 0.1982, 0.6721, 0.5054], ["O", 0.7078, 0.0777, 0.7549], ["O", 0.7611, 0.7543, 0.7034], ["O", 0.3301, 0.5793, 0.7496], ["O", 0.5535, 0.3334, 0.7546], ["O", 0.5446, 0.8414, 0.6291], ["Hf", 0.6021, 0.8087, 0.6843], ["Hf", 0.0043, 0.7984, 0.5862], ["O", 0.1076, 0.3014, 0.5176], ["O", 0.6225, 0.1019, 0.4362], ["O", 0.1247, 0.6172, 0.4477], ["Hf", 0.3235, 0.4094, 0.866], ["O", 0.1537, 0.5954, 0.9807], ["O", 0.3541, 0.7786, 0.8023], ["O", 0.3697, 0.3201, 0.815], ["O", 0.066, 0.5364, 0.7725], ["O", 0.2272, 0.327, 0.7446], ["O", 0.6668, 0.9691, 0.6808], ["Hf", 0.9091, 0.4268, 0.746], ["O", 0.182, 0.1412, 0.8111], ["O", 0.9613, 0.9188, 0.8662], ["O", 0.3382, 0.2693, 0.4612], ["O", 0.8449, 0.2079, 0.4384], ["O", 0.7696, 0.4883, 0.9429], ["O", 0.7569, 0.4217, 0.7228], ["O", 0.0629, 0.9527, 0.6132], ["Hf", 0.1899, 0.169, 0.487], ["O", 0.2993, 0.8923, 0.632], ["O", 0.1686, 0.1493, 0.4297], ["Hf", 0.2368, 0.8336, 0.8366], ["O", 0.4618, 0.3762, 0.6206], ["O", 0.2543, 0.0067, 0.9466], ["Hf", 0.6596, 0.9157, 0.7785], ["O", 0.0202, 0.1204, 0.4859], ["Hf", 0.079, 0.2196, 0.7316], ["O", 0.1322, 0.7146, 0.6213], ["O", 0.0713, 0.3119, 0.9498], ["Hf", 0.4512, 0.9577, 0.6041], ["O", 0.0139, 0.0581, 0.7534], ["Hf", 0.0251, 0.5909, 0.6466], ["Hf", 0.1418, 0.6521, 0.9071], ["O", 0.4018, 0.2345, 0.6968], ["Hf", 0.4723, 0.2288, 0.6467], ["O", 0.7014, 0.7446, 0.7924], ["Hf", 0.9004, 0.0599, 0.892], ["O", 0.2746, 0.7813, 0.8935], ["O", 0.5748, 0.0838, 0.6211], ["O", 0.2715, 0.5507, 0.5338], ["O", 0.8336, 0.9476, 0.7983], ["O", 0.4389, 0.7175, 0.6878], ["Hf", 0.3752, 0.7447, 0.7446], ["O", 0.5361, 0.8455, 0.7398], ["O", 0.4165, 0.8189, 0.9628], ["O", 0.4546, 0.9489, 0.4672], ["O", 0.1118, 0.874, 0.7961], ["O", 0.9413, 0.3709, 0.8591], ["O", 0.7142, 0.4433, 0.8651], ["Si", 0.6838, 0.0809, 0.6529], ["Hf", 0.2961, 0.7093, 0.6488], ["Hf", 0.941, 0.2614, 0.4951], ["O", 0.3169, 0.9778, 0.8601], ["O", 0.1415, 0.1438, 0.99], ["O", 0.5388, 0.9606, 0.9024], ["Hf", 0.397, 0.2714, 0.7548], ["O", 0.9695, 0.4151, 0.4639], ["O", 0.3694, 0.6186, 0.6101], ["O", 0.0284, 0.4536, 0.6112], ["O", 0.2472, 0.3519, 0.5845], ["Si", 0.5894, 0.0397, 0.8664], ["Hf", 0.3742, 0.9093, 0.9156], ["O", 0.0668, 0.1385, 0.8948], ["O", 0.6355, 0.6586, 0.8705], ["Hf", 0.1851, 0.4972, 0.7322]]}, "structure_after_r2scan": {"lattice_angstrom": [[11.361, 0.0, 0.0], [0.0, 11.361, 0.0], [0.0, 0.0, 34.283]], "sites_fractional": [["Ge", 0.9611, 0.9217, 0.4395], ["Ge", 0.2655, 0.2504, 0.4096], ["Ge", 0.0204, 0.5067, 0.4227], ["Ge", 0.231, 0.7401, 0.4206], ["Ge", 0.5031, 0.0047, 0.42], ["Ge", 0.6817, 0.2434, 0.4285], ["Ge", 0.5281, 0.5481, 0.4101], ["Ge", 0.7455, 0.7378, 0.4065], ["Ge", 0.1369, 0.3882, 0.375], ["Ge", 0.3797, 0.1129, 0.3718], ["Ge", 0.1051, 0.8702, 0.3782], ["Ge", 0.3665, 0.6392, 0.3732], ["Ge", 0.6202, 0.3766, 0.3746], ["Ge", 0.9121, 0.1145, 0.3969], ["Ge", 0.6123, 0.8695, 0.374], ["Ge", 0.8863, 0.6136, 0.374], ["Ge", 0.0031, 0.2483, 0.3379], ["Ge", 0.2394, 0.989, 0.3335], ["Ge", 0.0012, 0.7472, 0.3315], ["Ge", 0.256, 0.5056, 0.3311], ["Ge", 0.5001, 0.2481, 0.3316], ["Ge", 0.7341, 0.995, 0.3329], ["Ge", 0.4943, 0.7508, 0.3303], ["Ge", 0.7536, 0.4952, 0.3324], ["Ge", 0.125, 0.125, 0.29], ["Ge", 0.375, 0.375, 0.29], ["Ge", 0.125, 0.625, 0.29], ["Ge", 0.375, 0.875, 0.29], ["Ge", 0.625, 0.125, 0.29], ["Ge", 0.875, 0.375, 0.29], ["Ge", 0.625, 0.625, 0.29], ["Ge", 0.875, 0.875, 0.29], ["Ge", 0.0, 0.0, 0.2485], ["Ge", 0.25, 0.25, 0.2485], ["Ge", 0.0, 0.5, 0.2485], ["Ge", 0.25, 0.75, 0.2485], ["Ge", 0.5, 0.0, 0.2485], ["Ge", 0.75, 0.25, 0.2485], ["Ge", 0.5, 0.5, 0.2485], ["Ge", 0.75, 0.75, 0.2485], ["Ge", 0.125, 0.375, 0.2071], ["Ge", 0.375, 0.125, 0.2071], ["Ge", 0.125, 0.875, 0.2071], ["Ge", 0.375, 0.625, 0.2071], ["Ge", 0.625, 0.375, 0.2071], ["Ge", 0.875, 0.125, 0.2071], ["Ge", 0.625, 0.875, 0.2071], ["Ge", 0.875, 0.625, 0.2071], ["Ge", 0.0, 0.25, 0.1657], ["Ge", 0.25, 0.0, 0.1657], ["Ge", 0.0, 0.75, 0.1657], ["Ge", 0.25, 0.5, 0.1657], ["Ge", 0.5, 0.25, 0.1657], ["Ge", 0.75, 0.0, 0.1657], ["Ge", 0.5, 0.75, 0.1657], ["Ge", 0.75, 0.5, 0.1657], ["Ge", 0.125, 0.125, 0.1243], ["Ge", 0.375, 0.375, 0.1243], ["Ge", 0.125, 0.625, 0.1243], ["Ge", 0.375, 0.875, 0.1243], ["Ge", 0.625, 0.125, 0.1243], ["Ge", 0.875, 0.375, 0.1243], ["Ge", 0.625, 0.625, 0.1243], ["Ge", 0.875, 0.875, 0.1243], ["Ge", 0.9985, 0.9985, 0.081], ["Ge", 0.2499, 0.2483, 0.0843], ["Ge", 0.9931, 0.505, 0.0829], ["Ge", 0.2497, 0.7561, 0.0839], ["Ge", 0.5044, 0.9986, 0.079], ["Ge", 0.7406, 0.2546, 0.0799], ["Ge", 0.5029, 0.4975, 0.081], ["Ge", 0.7535, 0.7519, 0.079], ["Ge", 0.1254, 0.3793, 0.0465], ["Ge", 0.368, 0.1256, 0.0399], ["Ge", 0.1217, 0.8655, 0.0391], ["Ge", 0.3818, 0.6382, 0.0451], ["Ge", 0.6058, 0.3657, 0.032], ["Ge", 0.8795, 0.1371, 0.0397], ["Ge", 0.6255, 0.8679, 0.032], ["Ge", 0.8773, 0.6244, 0.0351], ["Ge", 0.0087, 0.2688, 0.0009], ["Ge", 0.2204, 0.018, 0.0012], ["Ge", 0.0415, 0.7136, 0.9941], ["Ge", 0.2498, 0.5124, 0.0107], ["Ge", 0.4107, 0.2817, 0.9905], ["Ge", 0.7726, 0.001, 0.9975], ["Ge", 0.4946, 0.7308, 0.9917], ["Ge", 0.7612, 0.4764, 0.9967], ["O", 0.6886, 0.1173, 0.8703], ["O", 0.2267, 0.2391, 0.8789], ["Hf", 0.0577, 0.2434, 0.8399], ["Hf", 0.9967, 0.531, 0.834], ["O", 0.6402, 0.3167, 0.4725], ["Hf", 0.9043, 0.3971, 0.924], ["Hf", 0.7573, 0.2927, 0.8504], ["O", 0.8686, 0.6715, 0.8499], ["O", 0.3314, 0.2286, 0.9506], ["Si", 0.364, 0.9423, 0.5055], ["Hf", 0.9091, 0.0869, 0.5864], ["Hf", 0.4737, 0.3631, 0.4832], ["O", 0.3718, 0.1081, 0.7737], ["Hf", 0.0596, 0.3395, 0.5756], ["O", 0.9108, 0.6255, 0.6934], ["Si", 0.8667, 0.7486, 0.7122], ["Hf", 0.8552, 0.1334, 0.7771], ["O", 0.4423, 0.9538, 0.5453], ["O", 0.0345, 0.758, 0.9461], ["O", 0.4648, 0.1581, 0.8619], ["O", 0.1987, 0.8486, 0.7283], ["O", 0.7883, 0.0993, 0.6277], ["O", 0.9155, 0.7608, 0.7582], ["O", 0.627, 0.2177, 0.6729], ["O", 0.6439, 0.6376, 0.4297], ["O", 0.8296, 0.8302, 0.438], ["Hf", 0.3208, 0.1291, 0.8279], ["O", 0.8953, 0.2419, 0.5506], ["O", 0.0682, 0.1811, 0.6005], ["O", 0.8799, 0.9462, 0.5577], ["Hf", 0.6681, 0.2721, 0.7301], ["Hf", 0.1684, 0.062, 0.6328], ["O", 0.1063, 0.6717, 0.8517], ["O", 0.8639, 0.2347, 0.726], ["O", 0.011, 0.4014, 0.7092], ["O", 0.9924, 0.2824, 0.7829], ["O", 0.5531, 0.623, 0.961], ["Hf", 0.0399, 0.8976, 0.7439], ["Hf", 0.8863, 0.8274, 0.8199], ["O", 0.3633, 0.4301, 0.9876], ["O", 0.0559, 0.742, 0.5329], ["O", 0.4568, 0.404, 0.5359], ["O", 0.8891, 0.1556, 0.8371], ["O", 0.8168, 0.2526, 0.9085], ["O", 0.8875, 0.3804, 0.9867], ["O", 0.5624, 0.978, 0.8253], ["Hf", 0.7162, 0.6163, 0.8316], ["O", 0.887, 0.703, 0.6088], ["O", 0.1591, 0.5999, 0.6771], ["O", 0.1327, 0.4136, 0.8394], ["O", 0.7541, 0.2876, 0.7912], ["O", 0.775, 0.0995, 0.3701], ["Hf", 0.1695, 0.1725, 0.9308], ["O", 0.832, 0.509, 0.8022], ["O", 0.9468, 0.8588, 0.6959], ["O", 0.2951, 0.8189, 0.5079], ["O", 0.2693, 0.0513, 0.508], ["Hf", 0.5881, 0.5314, 0.91], ["Hf", 0.3521, 0.4779, 0.5768], ["O", 0.4591, 0.4377, 0.8898], ["O", 0.4572, 0.5053, 0.4538], ["O", 0.2376, 0.5066, 0.9054], ["O", 0.992, 0.535, 0.9029], ["O", 0.8075, 0.0154, 0.9492], ["O", 0.3305, 0.1239, 0.6168], ["O", 0.1248, 0.131, 0.6821], ["Hf", 0.1878, 0.6849, 0.5025], ["O", 0.6811, 0.0986, 0.7561], ["O", 0.7252, 0.7639, 0.7061], ["O", 0.2908, 0.602, 0.7481], ["O", 0.5254, 0.3324, 0.753], ["O", 0.524, 0.8506, 0.6293], ["Hf", 0.5734, 0.827, 0.6848], ["Hf", 0.9834, 0.8138, 0.58], ["O", 0.0911, 0.3176, 0.5153], ["O", 0.601, 0.113, 0.438], ["O", 0.1185, 0.6173, 0.4455], ["Hf", 0.3033, 0.3947, 0.8665], ["O", 0.1538, 0.5995, 0.9792], ["O", 0.3234, 0.7916, 0.803], ["O", 0.3383, 0.3095, 0.8134], ["O", 0.0383, 0.5333, 0.7741], ["O", 0.2053, 0.3389, 0.7385], ["O", 0.645, 0.9862, 0.6804], ["Hf", 0.8836, 0.4183, 0.7534], ["O", 0.1502, 0.1264, 0.8141], ["O", 0.8757, 0.9205, 0.8676], ["O", 0.3269, 0.2772, 0.4607], ["O", 0.8351, 0.2097, 0.4375], ["O", 0.7474, 0.485, 0.9436], ["O", 0.7371, 0.4298, 0.7251], ["O", 0.0339, 0.9668, 0.6105], ["Hf", 0.1765, 0.1791, 0.487], ["O", 0.2769, 0.9049, 0.6284], ["O", 0.1541, 0.16, 0.4302], ["Hf", 0.2034, 0.8255, 0.8391], ["O", 0.4422, 0.3864, 0.6193], ["O", 0.2421, 0.005, 0.9477], ["Hf", 0.6399, 0.9332, 0.7779], ["O", 0.0092, 0.1272, 0.487], ["Hf", 0.0567, 0.2327, 0.7241], ["O", 0.1075, 0.7303, 0.6177], ["O", 0.0496, 0.3022, 0.9492], ["Hf", 0.4305, 0.9669, 0.6022], ["O", 0.007, 0.069, 0.7492], ["Hf", 0.9957, 0.6072, 0.6413], ["Hf", 0.1343, 0.6399, 0.9112], ["O", 0.3813, 0.2343, 0.6945], ["Hf", 0.4497, 0.2374, 0.6436], ["O", 0.7067, 0.7717, 0.8032], ["Hf", 0.86, 0.071, 0.894], ["O", 0.2608, 0.7708, 0.8954], ["O", 0.5539, 0.0943, 0.6187], ["O", 0.2606, 0.564, 0.5317], ["O", 0.8208, 0.96, 0.7872], ["O", 0.4012, 0.7486, 0.6878], ["Hf", 0.3424, 0.7663, 0.7449], ["O", 0.516, 0.8568, 0.7426], ["O", 0.4044, 0.8261, 0.9647], ["O", 0.4375, 0.9527, 0.4642], ["O", 0.0596, 0.8686, 0.8054], ["O", 0.9196, 0.3738, 0.8593], ["O", 0.6935, 0.4503, 0.8659], ["Si", 0.6644, 0.0933, 0.6503], ["Hf", 0.2668, 0.7218, 0.6458], ["Hf", 0.9238, 0.2714, 0.4925], ["O", 0.2834, 0.9742, 0.8626], ["O", 0.1138, 0.1318, 0.9893], ["O", 0.5168, 0.9667, 0.9011], ["Hf", 0.3687, 0.2677, 0.7523], ["O", 0.9547, 0.42, 0.4594], ["O", 0.3457, 0.6265, 0.6093], ["O", 0.9957, 0.4624, 0.6094], ["O", 0.2224, 0.3701, 0.5845], ["Si", 0.559, 0.0539, 0.866], ["Hf", 0.3577, 0.9062, 0.9153], ["O", 0.0321, 0.1261, 0.8954], ["O", 0.6044, 0.6593, 0.8742], ["Hf", 0.1518, 0.5101, 0.73]]}, "definitions": "The barrier for holes is the channel's valence edge less the insulator's, and that for electrons is the insulator's conduction edge less the channel's. By our own rule, the glass's valence edge passes over one filled level for every 20 anions, which in oxides usually puts it 0.2 to 0.7 eV under the highest, and with nitrogen can put it further. Its conduction edge passes over up to as many empty levels that are spread over fewer than ten atoms.", "run_times": ["r²SCAN and HSE06 on the channel's crystal in our DFT code (8 atoms): 44 s on 16 vCPUs (Intel Xeon).", "melt, quench and vibrations of the glass with PET-MAD, 6 runs (99 atoms): 1,576 to 2,757 s each on 4 vCPUs (AMD EPYC).", "r²SCAN relaxation of the glass in our DFT code, 6 runs (99 atoms): 158 to 299 s each on 16 vCPUs (AMD EPYC, Intel Xeon).", "levels of the glass in our DFT code, once with HSE06 and twice with dielectric-dependent PBE0, 6 runs (99 atoms): 419 to 753 s each on 16 vCPUs (AMD EPYC, Intel Xeon).", "melt and quench of the insulator on the channel with PET-MAD, 4 runs (227 atoms): 627 to 1,348 s each on 16 vCPUs (AMD EPYC, Intel Xeon).", "r²SCAN dynamics of the stack in our DFT code, 156 runs (227 atoms): 1,247 to 5,417 s each on 16 vCPUs (AMD EPYC, Intel Xeon).", "r²SCAN relaxation of the stack in our DFT code, 8 runs (227 atoms): 374 to 688 s each on 16 vCPUs (AMD EPYC, Intel Xeon)."]}